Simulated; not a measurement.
{"formula": "SrV4O9", "space_group": "P4/n", "property": "band gap and magnetic moments under pressure", "method": {"name": "r²SCAN+U (U = 1 eV on V), from cells of slightly less and more volume with the shape and atoms relaxed, at 0 K", "program": "dft", "known_error": "In our tests of r²SCAN on nine mostly stiff crystals without moments, the gap's dE/d ln V was on average 1.0 eV from the measured one and its dE/dP 7 meV per GPa, though a soft crystal's error per GPa can be many times that, and those tests say nothing of a magnet's slopes."}, "notes": ["The remaining notes are on the crystal's structure and ground state.", "r²SCAN+U can choose the wrong magnetic order, or give one to a crystal that really has none.", "A U can give moments to a compound with one d electron that really has none, as it does the metal SrVO₃, and VO₂, whose ions really pair."], "caution": "Some of these results are doubtful; see the notes after them.", "values": {"gap_slope_with_pressure_meV_per_GPa": -9.2, "gap_slope_with_log_volume_eV": 0.33, "least_direct_gap_slope_with_log_volume_eV": 0.33, "log_moment_slope_with_log_volume": 0.11, "hydrostatic_bulk_modulus_GPa": 35.8}, "structure": {"origin_choice": 2, "cell": {"a": 8.353, "c": 5.32}, "sites": [["Sr", "2c", 0.25, 0.25, 0.3542], ["V", "8g", 0.0374, 0.6588, 0.1208], ["O", "2a", 0.25, 0.75, 0], ["O", "8g", 0.0069, 0.6736, 0.4181], ["O", "8g", 0.042, 0.1426, 0.031]], "relaxed_in": "r²SCAN+U (U = 1 eV on V)", "starting_structure": "a measured one from the Crystallography Open Database"}, "ground_state": {"method": "r²SCAN+U", "program": "dft", "energy_above_hull_meV_per_atom": 17, "band_gap_eV": 2.34, "magnetic_order": "antiferromagnetic"}, "notes_on_the_results": {"notes": ["With 2% less and more volume (steps of 0.02 in ln V), and the shape and atoms relaxed, in the same magnetic order, the pressure changes by +0.70 and −0.73 GPa, which is a bulk modulus of 35.8 GPa. Each 1% of volume changes a by 0.02% and c by 0.95%.", "The r²SCAN+U gap changes by −7 meV when squeezed and by +6 meV when stretched, so dE/d ln V is 0.33 eV and dE/dP is −9.2 meV per GPa.", "The gap stays direct, so the least direct gap has nearly the same slope.", "The integral of the spin density's size, which is 0.35 μB per atom, changes by −0.22% when squeezed and by +0.21% when stretched, so d ln m/d ln V is 0.11.", "A slope of under 1 eV in the volume is within the method's error, so even its sign is unsure."]}, "run_times": {"this_property": ["r²SCAN+U relaxation in a fixed cell, 5 runs (28 atoms, 128 k-points, spin-polarised): from 97 s (4 steps) to 7.4 min (6 steps) on 16 vCPUs, summing to 19 min.", "r²SCAN+U single point with band energies, 3 runs (28 atoms, 128 k-points, bands at 62 k-points, spin-polarised): 42 s to 2.0 min each on 16 vCPUs (AMD EPYC), summing to 3.4 min.", "Together these used 6.0 vCPU-hours."]}}